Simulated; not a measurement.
{"formula": "NaTlUF6", "space_group": "P-31c", "property": "Bader charges", "method": {"name": "r²SCAN+U (U = 1 eV on uranium), with Bader's analysis of the density", "program": "our DFT code", "known_error": "In our tests on over 100 crystals, our DFT code's and VASP's mean charges of an element differed by 0.01 e in the median, and by about 0.3 e at most, in perchlorates, where our DFT code's match a calculation with all the electrons."}, "notes": ["A Bader charge is not an oxidation state: in a salt it's usually smaller, and in an alloy it also counts how the atoms share the space.", "Our own script averages the atoms' charges, and gives any maximum of the density on a bond between two like atoms of a non-metal or metalloid to those atoms.", "The values leave out spin–orbit coupling.", "The remaining notes are on the crystal's structure and ground state.", "The ground state's moments on uranium are the spins alone, without the orbital moments that spin–orbit coupling brings. The real moments on uranium, and their order, may be quite different, or they may vanish.", "In our tests on UO₂, CeO₂ and CeF₃, the gap in r²SCAN+U was about 1 to 3 eV too narrow (against the measured gaps in Chen and Kaltsoyannis, J. Phys. Chem. C 126, 11426, 2022; Lukens et al., Chemical Science, 2023; and Itoh et al., Journal of Luminescence, 2009).", "With spin–orbit coupling a gap in r²SCAN+U is usually too narrow, so it needn't be nearer the real one than the gap without.", "r²SCAN+U can choose the wrong magnetic order, or give one to a crystal that really has none."], "caution": "The crystal's structure or ground state is in some doubt; see the notes after the results.", "values": {"mean_charges_e": {"Na": 0.91, "Tl": 0.92, "U": 2.83, "F": -0.78}, "mean_basin_volumes_Å3": {"Na": 8.3, "Tl": 33.0, "U": 17.9, "F": 18.9}}, "structure": {"cell": {"a": 6.056, "c": 11.445}, "sites": [["Na", "2c", "1/3", "2/3", 0.25], ["Tl", "2b", 0, 0, 0], ["U", "2d", "2/3", "1/3", 0.25], ["F", "12i", 0.0154, 0.3814, 0.6456]], "relaxed_in": "r²SCAN+U (U = 1 eV on uranium)", "starting_structure": "a calculated one from the Alexandria database"}, "ground_state": {"method": "r²SCAN+U", "program": "our DFT code", "energy_above_hull_meV_per_atom": 99, "magnetic_order": "ferromagnetic", "kind_of_order_is_decided_in_this_method": false}, "notes_on_the_results": {"notes": ["The basins leave out 5% of the cell, where the density is under 0.001 electrons per bohr³.", "The remaining notes are on the crystal's structure and ground state.", "The magnetic order is undecided, since the lowest states are too close to rank with confidence."]}, "run_times": {"this_property": ["Our DFT code, r²SCAN+U single point with Bader charges (18 atoms, 144 k-points, spin-polarised): 34 s on 16 vCPUs (Intel Xeon)."]}}